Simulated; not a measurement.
{"formula": "ZrMnSi", "space_group": "P4/nmm", "property": "altermagnetism and spin splitting", "method": {"name": "r²SCAN", "program": "our DFT code", "known_error": "Its classing of a given order agreed with a second analysis for all 137 antiferromagnets in our tests, so it is as sure as the calculated order and structure."}, "notes": ["In the calculated order, spins are opposed in all of the Mn–Mn pairs at 2.67 Å and in none at 3.77 Å. The real crystal's pattern can be another.", "The remaining notes are on the crystal's structure and ground state.", "r²SCAN can give a metal moments that are too large, or that the real one lacks, and can choose the wrong order.", "r²SCAN's large moments on Mn made several metals' volumes over 5% too large in our tests."], "caution": "The crystal's structure or ground state is in some doubt; see the notes after the results.", "values": {"is_altermagnet": false, "largest_spin_moment_within_a_sphere_μB": 3.12}, "structure": {"origin_choice": 2, "cell": {"a": 3.772, "c": 6.852}, "sites": [["Zr", "2c", 0.25, 0.25, 0.3472], ["Mn", "2a", 0.75, 0.25, 0], ["Si", "2c", 0.25, 0.25, 0.7597]], "relaxed_in": "r²SCAN", "starting_structure": "a calculated one from the Alexandria database"}, "ground_state": {"method": "r²SCAN", "program": "our DFT code", "energy_above_hull_meV_per_atom": 45, "magnetic_order": "antiferromagnetic"}, "repeats": [{"of": "an analysis of altermagnetism", "report": ["VASP calculated it again in r²SCAN, from its magnetic order and with no atom moved. The largest moment in an atom's sphere is 3.13 μB, where it was 3.12.", "Spin symmetry: it isn't an altermagnet, since a translation takes one spin's atoms to the other's, which makes the two spins' bands the same at every k-point. None of the orders that the ground state searched is one.", "VASP made no search of its own for magnetic orders."], "run_times": {"this_calculation": ["VASP, r²SCAN single point (12 atoms, 32 k-points, spin-polarised, light settings): 4.2 min on 4 vCPUs (Intel Xeon).", "VASP, r²SCAN single point (12 atoms, 256 k-points, spin-polarised): 7.9 min on 16 vCPUs (AMD EPYC).", "Together these used 2.4 vCPU-hours."]}}], "notes_on_the_results": {"notes": ["It isn't an altermagnet, since a translation takes one spin's atoms to the other's, which makes the two spins' bands the same at every k-point. None of the orders that were searched is one.", "The remaining notes are on the crystal's structure and ground state.", "The crystal lies 45 meV per atom above another structure of this formula, one from the Materials Project in space group Pnma."]}}